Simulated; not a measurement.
{"material": "amorphous SiO₂/largely crystalline HfO₂ with an oxide layer of 50% Lu and 50% Nb, at 3.6×10¹⁴ cations/cm²", "family": "thinner and thicker dipole layers between amorphous silica and largely crystalline hafnia", "design": {"dopant": "Lu", "codopant": "Nb", "share": 50, "cations": 4}, "added_cations_1e14_per_cm2": {"Lu": 1.81, "Nb": 1.81}, "method": "Learned potentials made this structure. NEP89 quenched the two films, and PET-MAD relaxed them, and then, with every mass set to 25 u, melted the middle of the stack at 5000 K, held it at 3200 K for 4.5 ps, cooled it to 1400 K in 9 ps and then to 100 K, and relaxed it. r²SCAN at 500 eV (PAW, Γ point, dipole correction) then relaxed it for up to 12 steps, towards 0.12 eV/Å. Atoms tagged 0 stayed where the potentials put them, and those tagged 2 moved as one body. The undoped stacks' and crystalline oxides' values were calculated beforehand in the DFT code, with the same PAW files. A threshold shift is the vacuum step of a blank, which is the same stack with a layer of HfO₂, less this stack's. The blank's layer has as many cations as this one. What HSE06 adds to the blank is taken from a blank with eight. No cell was tested for whether bonds still join the silica to the hafnia.", "check_against_measurements": "At this dose the method failed its check. With La, Al and Y, mean shifts from the blank were 0.165 V off, where predicting no shift gives 0.166, though the three came out in the measured order. From the stack with no layer, which wasn't the check's zero, they were 0.05 V off. The measured values were interpolated or scaled from other doses, and the other elements and quantities are unchecked at this one. No measured shift was compared for Lu. No measured shift was compared for Nb.", "limits": "There is no silicon channel, gate metal or fixed charge, and the layer was put at the interface by hand. The potentials have no explicit long-range electrostatics. PET-MAD's energies favour large dipoles more than r²SCAN's do, so it probably exaggerates differences between layers. The slab's free faces can set its gap. The melt's height is fixed by an assumed volume for each oxide, which the added thickness mostly repeats.", "note": "This is one small glass. Its step scatters from glass to glass by 0.6 to 1.2 V, depending on the layer, so only the mean of many is a prediction. A state's shares are as the DFT code divides it among the atoms, and another division would give other shares.", "zero_of_the_shifts": "The blank only adds HfO₂ to HfO₂, which should shift nothing, yet its vacuum step lies 0.21 ± 0.05 V from that of the stack with no layer, for an unknown cause. So the zero of these shifts is unsure by about that much, and those from the blank were mostly more negative than the measured ones. This layer's mean shift is negative from the blank and positive from the stack with no layer, so the calculation doesn't show which way it moves a threshold.", "threshold_shift_of_all_cells_V": {"mean": -0.045, "standard_error": 0.076, "cells": 127, "mean_from_the_stack_with_no_layer": 0.175}, "r2SCAN": {"vacuum_step_hafnia_less_silica_eV": -2.006, "slab_gap_eV": 2.815, "highest_filled_state_shares": {"Si": 0.04, "O": 0.89, "Hf": 0.0, "Lu": 0.06, "Nb": 0.0}, "lowest_empty_state_shares": {"Si": 0.0, "O": 0.32, "Hf": 0.07, "Lu": 0.0, "Nb": 0.61}, "threshold_shift_V": 0.668, "largest_force_left_eV_per_angstrom": 0.229, "dopants": {"Lu": {"effective_coordination_number": 5.04, "oxygen_bond_angstrom": 2.181, "share_of_its_oxygens_on_Si": 0.92, "share_of_its_oxygens_on_Hf": 0.42}, "Nb": {"effective_coordination_number": 4.4, "oxygen_bond_angstrom": 1.899, "share_of_its_oxygens_on_Si": 0.11, "share_of_its_oxygens_on_Hf": 0.78}}, "Si_O_Si_bridges": 40, "oxygens_on_one_Si": 16, "O_O_bonds": 0}, "structure_from_the_learned_potentials": {"cell_angstrom": [10.5, 10.5, 28.0], "elements": "Si O O O O Si Si O O O Si O Si O O Si Si O Si Si O O O O O O O Si O O Si O O O O O O O Si O Si Si O O Si O Si O O O O Si O O O O Si O O O Si O O Si O O Si O O Si Si Si O O O O Hf O O Hf Hf O O O O O Hf O O O O O Hf O O O Hf O O O O O O Hf O O Hf Hf Hf O O O O O Hf O O Hf Hf Hf O O Hf O O Hf O O O O Hf Hf O O Hf O Hf O Hf Hf O Hf Hf O O O O O Lu Nb Lu O O O Nb O", "tags": "111110100100100011010101010011010011110010011010100100100001111001011011112111211211121112121122212211112122121221111112222221212122112222122222111111111111", "positions_angstrom": [[7.0, 4.211, 11.962], [6.917, 9.581, 11.952], [2.68, 8.309, 10.371], [1.872, 10.131, 14.257], [5.611, 3.555, 12.426], [1.683, 9.349, 5.87], [9.15, 6.897, 9.551], [3.358, 4.165, 8.466], [4.925, 0.256, 5.628], [8.44, 8.052, 10.337], [9.61, 0.079, 6.055], [5.833, 0.377, 8.095], [0.161, 4.615, 10.846], [0.012, 7.313, 8.747], [5.95, 8.423, 5.298], [5.747, 9.278, 8.365], [8.6, 2.39, 9.992], [1.212, 6.914, 14.054], [7.364, 8.308, 6.143], [3.291, 1.191, 11.364], [2.105, 6.207, 7.714], [9.567, 5.8, 10.722], [8.967, 1.576, 5.877], [6.921, 5.772, 11.784], [4.511, 8.769, 7.419], [5.482, 8.98, 9.87], [7.072, 8.589, 7.726], [4.584, 9.181, 5.825], [8.618, 0.925, 10.805], [1.431, 4.99, 9.929], [1.116, 0.447, 8.175], [10.023, 3.182, 10.33], [8.209, 4.13, 6.567], [3.106, 8.949, 5.147], [7.035, 5.379, 15.259], [2.877, 6.208, 12.255], [4.768, 0.384, 11.657], [0.618, 8.529, 11.836], [8.014, 2.541, 6.799], [8.266, 6.064, 8.467], [8.403, 5.05, 14.415], [0.682, 6.831, 7.342], [0.907, 7.991, 6.264], [9.19, 9.599, 12.999], [5.421, 9.382, 11.398], [1.533, 2.036, 8.16], [8.228, 0.094, 12.174], [8.243, 2.182, 8.371], [0.693, 4.681, 12.381], [2.145, 10.183, 7.182], [6.48, 2.259, 6.391], [1.513, 9.33, 10.813], [10.131, 0.107, 7.612], [10.202, 5.732, 6.686], [2.186, 0.086, 11.584], [7.892, 6.78, 5.973], [8.597, 5.654, 6.917], [3.987, 2.076, 7.2], [8.492, 9.428, 5.735], [8.107, 3.899, 13.247], [1.736, 5.614, 13.252], [3.857, 6.221, 9.887], [7.47, 3.326, 10.664], [5.31, 1.259, 6.832], [0.48, 10.253, 5.176], [3.404, 1.918, 9.923], [3.064, 2.584, 8.398], [0.976, 10.15, 9.549], [4.656, 8.084, 11.998], [2.675, 5.5, 9.033], [3.537, 7.182, 11.166], [5.28, 2.379, 16.124], [4.04, 2.247, 15.092], [5.149, 1.133, 17.18], [1.909, 9.398, 21.039], [10.275, 9.036, 15.755], [8.853, 1.467, 18.593], [7.107, 0.563, 19.204], [8.908, 9.398, 21.038], [2.046, 1.519, 14.548], [1.725, 6.786, 18.738], [3.66, 9.071, 22.852], [2.207, 0.505, 16.951], [6.624, 7.822, 13.978], [0.1, 0.265, 18.944], [1.905, 1.425, 20.838], [0.177, 4.402, 17.392], [0.542, 5.259, 19.179], [3.537, 0.265, 19.15], [5.408, 4.146, 21.038], [6.604, 2.286, 15.243], [8.909, 4.149, 21.041], [5.372, 6.823, 18.863], [5.02, 8.75, 18.546], [3.658, 1.378, 22.792], [0.157, 6.631, 22.802], [3.66, 0.01, 21.321], [9.182, 3.974, 15.5], [7.159, 6.629, 22.797], [1.91, 4.149, 21.036], [9.091, 6.35, 13.842], [0.027, 2.765, 18.542], [3.691, 2.829, 18.974], [5.577, 2.079, 18.941], [0.161, 3.82, 22.851], [0.243, 8.021, 18.579], [5.408, 7.925, 22.428], [0.158, 0.012, 21.322], [0.652, 9.49, 17.392], [7.157, 3.82, 22.853], [1.736, 5.722, 16.94], [0.158, 9.073, 22.851], [8.906, 1.426, 20.841], [3.666, 5.906, 19.001], [3.164, 4.62, 16.052], [1.895, 3.109, 16.749], [3.17, 2.0, 12.77], [7.304, 4.869, 17.284], [0.45, 8.748, 13.882], [8.908, 7.926, 22.428], [8.91, 6.677, 20.844], [3.66, 6.629, 22.8], [5.408, 2.674, 22.427], [5.406, 1.424, 20.841], [0.158, 1.379, 22.794], [2.037, 1.843, 18.587], [7.157, 9.071, 22.852], [0.159, 1.879, 14.287], [5.406, 6.672, 20.844], [7.667, 1.189, 13.249], [8.909, 2.674, 22.427], [1.908, 7.926, 22.431], [2.531, 8.479, 17.511], [7.32, 2.967, 18.234], [0.159, 5.264, 21.328], [5.41, 9.396, 21.035], [3.659, 5.263, 21.326], [7.159, 1.378, 22.798], [8.77, 2.045, 14.837], [7.159, 5.261, 21.326], [1.907, 6.677, 20.847], [1.909, 2.674, 22.423], [7.16, 0.012, 21.324], [3.658, 3.82, 22.851], [2.322, 4.488, 14.303], [6.768, 5.407, 19.171], [4.232, 6.212, 15.336], [9.062, 5.501, 17.496], [5.46, 1.839, 13.34], [3.942, 9.763, 17.469], [8.033, 7.433, 12.319], [6.418, 6.858, 17.129], [8.952, 1.194, 16.616], [4.876, 9.058, 15.896], [5.683, 7.356, 15.398], [5.096, 3.829, 16.851]]}, "structure_after_r2SCAN": {"cell_angstrom": [10.5, 10.5, 28.0], "elements": "Si O O O O Si Si O O O Si O Si O O Si Si O Si Si O O O O O O O Si O O Si O O O O O O O Si O Si Si O O Si O Si O O O O Si O O O O Si O O O Si O O Si O O Si O O Si Si Si O O O O Hf O O Hf Hf O O O O O Hf O O O O O Hf O O O Hf O O O O O O Hf O O Hf Hf Hf O O O O O Hf O O Hf Hf Hf O O Hf O O Hf O O O O Hf Hf O O Hf O Hf O Hf Hf O Hf Hf O O O O O Lu Nb Lu O O O Nb O", "tags": "111110100100100011010101010011010011110010011010100100100001111001011011112111211211121112121122212211112122121221111112222221212122112222122222111111111111", "positions_angstrom": [[6.95, 4.342, 11.943], [6.831, 9.74, 11.88], [2.442, 8.176, 10.284], [1.649, 10.35, 14.177], [5.583, 3.629, 12.379], [1.683, 9.349, 5.87], [9.139, 6.906, 9.551], [3.358, 4.165, 8.466], [4.925, 0.256, 5.628], [8.398, 8.059, 10.325], [9.61, 0.079, 6.055], [5.833, 0.377, 8.095], [0.154, 4.647, 10.84], [0.012, 7.313, 8.747], [5.95, 8.423, 5.298], [5.747, 9.278, 8.365], [8.572, 2.492, 9.983], [1.042, 7.065, 13.992], [7.364, 8.308, 6.143], [3.259, 1.222, 11.322], [2.105, 6.207, 7.714], [9.558, 5.81, 10.702], [8.967, 1.576, 5.877], [6.812, 5.908, 11.79], [4.511, 8.769, 7.419], [5.406, 9.03, 9.867], [7.072, 8.589, 7.726], [4.584, 9.181, 5.825], [8.53, 1.077, 10.857], [1.446, 4.994, 9.948], [1.116, 0.447, 8.175], [10.024, 3.214, 10.327], [8.209, 4.13, 6.567], [3.106, 8.949, 5.147], [6.849, 5.603, 15.156], [2.813, 6.302, 12.267], [4.784, 0.554, 11.649], [0.484, 8.731, 11.857], [8.014, 2.541, 6.799], [8.266, 6.064, 8.467], [8.267, 5.354, 14.412], [0.682, 6.831, 7.342], [0.907, 7.991, 6.264], [9.018, 9.73, 12.999], [5.319, 9.521, 11.367], [1.533, 2.036, 8.16], [8.1, 0.279, 12.213], [8.243, 2.182, 8.371], [0.646, 4.748, 12.394], [2.145, 10.183, 7.182], [6.48, 2.259, 6.391], [1.463, 9.345, 10.799], [10.131, 0.107, 7.612], [10.202, 5.732, 6.686], [2.418, -0.09, 11.536], [7.892, 6.78, 5.973], [8.597, 5.654, 6.917], [3.987, 2.076, 7.2], [8.492, 9.428, 5.735], [8.048, 4.117, 13.277], [1.624, 5.77, 13.23], [3.856, 6.232, 9.902], [7.49, 3.499, 10.646], [5.31, 1.259, 6.832], [0.48, 10.253, 5.176], [3.397, 1.92, 9.89], [3.064, 2.584, 8.398], [0.958, 10.277, 9.607], [4.484, 8.252, 11.951], [2.675, 5.5, 9.033], [3.446, 7.226, 11.124], [4.979, 2.92, 15.982], [3.826, 2.472, 14.963], [4.793, 1.861, 17.227], [1.506, 10.372, 20.953], [10.007, 9.454, 15.657], [8.533, 2.299, 18.566], [6.73, 1.479, 19.153], [8.505, 10.372, 20.951], [1.864, 1.726, 14.418], [1.27, 7.73, 18.627], [3.257, 10.045, 22.765], [1.757, 1.344, 16.719], [6.292, 8.289, 13.977], [-0.199, 1.193, 18.977], [1.502, 2.399, 20.751], [-0.186, 5.259, 17.335], [0.056, 6.231, 19.097], [3.021, 1.057, 19.036], [5.006, 5.12, 20.951], [6.383, 2.666, 15.248], [8.506, 5.124, 20.954], [4.994, 7.698, 18.759], [4.691, 9.621, 18.359], [3.255, 2.353, 22.705], [-0.246, 7.605, 22.716], [3.257, 0.984, 21.235], [9.146, 4.371, 15.486], [6.756, 7.604, 22.711], [1.507, 5.123, 20.95], [8.92, 6.68, 13.829], [-0.421, 3.658, 18.518], [3.34, 3.627, 18.951], [5.24, 2.997, 18.839], [-0.242, 4.794, 22.764], [-0.183, 9.006, 18.493], [5.005, 8.899, 22.341], [-0.245, 0.986, 21.236], [0.102, 10.411, 17.194], [6.754, 4.794, 22.766], [1.35, 6.593, 16.884], [-0.245, 10.047, 22.764], [8.503, 2.4, 20.754], [3.272, 6.829, 18.908], [2.831, 5.395, 16.117], [1.571, 4.032, 16.967], [2.985, 2.096, 12.643], [6.924, 5.676, 17.158], [0.24, 8.9, 13.875], [8.505, 8.9, 22.342], [8.507, 7.651, 20.757], [3.257, 7.603, 22.713], [5.005, 3.648, 22.341], [5.003, 2.399, 20.755], [-0.245, 2.353, 22.708], [1.622, 2.696, 18.543], [6.754, 10.045, 22.766], [-0.044, 2.141, 14.259], [5.003, 7.647, 20.758], [7.542, 1.365, 13.313], [8.506, 3.648, 22.34], [1.505, 8.901, 22.345], [2.089, 9.363, 17.409], [7.03, 3.811, 18.096], [-0.244, 6.238, 21.242], [5.007, 10.37, 20.949], [3.256, 6.237, 21.24], [6.756, 2.352, 22.712], [8.616, 2.442, 14.822], [6.756, 6.235, 21.239], [1.504, 7.651, 20.76], [1.506, 3.648, 22.337], [6.757, 0.986, 21.238], [3.255, 4.794, 22.765], [2.221, 4.774, 14.398], [6.4, 6.317, 19.077], [3.756, 6.985, 15.225], [8.676, 6.333, 17.176], [5.323, 1.959, 13.368], [3.491, 10.617, 17.39], [7.798, 7.652, 12.302], [5.863, 7.538, 16.889], [8.894, 1.574, 16.671], [4.386, 9.98, 15.676], [5.095, 8.246, 15.274], [4.709, 4.404, 16.642]]}, "run_times": ["melt and quench of 2 cells with the learned potential PET-MAD, 64 runs (156 atoms): 2,317 to 8,830 s each on 4 vCPUs (AMD EPYC, Intel Xeon).", "r²SCAN relaxation, 128 runs (156 atoms): 82 to 700 s each on 16 vCPUs (AMD EPYC, Intel Xeon).", "HSE06 single point, 4 runs (156 atoms): 394 to 645 s each on 16 vCPUs (AMD EPYC, Intel Xeon)."]}